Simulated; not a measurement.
{"formula": "Ti4NbCo5", "space_group": "P4/mmm", "property": "magnetocrystalline anisotropy and orbital moments", "method": {"name": "r²SCAN with spin–orbit coupling, in the projected form, by second variation, summed by tetrahedra", "program": "dft", "known_error": "On 20 ferromagnetic metals in our tests, given their measured structures and orders, it had the measured easy direction for 16 and the anisotropy constant within a factor of two for 10, but another order can reverse its sign. r²SCAN has no unique form for spins that can tilt. On 60 random magnets with small cells, in the DFT code but with smearing, older PAW data and coarser k-meshes, the spin–orbit part in its multicollinear form, which we trust less, differed from the projected form's by a median of 21%, and had the other sign for 6. In the projected form, second variation came within 10% of self-consistent runs for 56 of the 58 of those that had both."}, "notes": ["The anisotropy is for 0 K, and includes the dipolar energy. We haven't tested the orbital moments against measurements.", "An element's sites are numbered as they come in the structure.", "The remaining notes are on the crystal's structure and ground state.", "r²SCAN puts the magnetic metals Cr, Fe and Co too low in energy beside many of their compounds, so one that has been made can seem unstable, most of all where that element is among its competing phases.", "r²SCAN can give a metal moments that are too large, or that the real one lacks, and can choose the wrong order."], "values": {"anisotropy_constant_MJ_per_m3": -0.047, "anisotropy_energy_meV_per_magnetic_atom": -0.0079, "easy_plane_at_right_angles_to": "c", "direction_is_clear_of_the_k_point_error": true, "field_that_turns_it_out_of_the_plane_T": 0.25, "spin_magnetisation_T": 0.47, "orbital_moments_μB": {"spins along c": {"Ti1": -0.01, "Ti2": -0.013, "Nb": -0.01, "Co1": 0.044, "Co2": 0.052, "Co3": 0.043}, "spins along a": {"Ti1": -0.014, "Ti2": -0.012, "Nb": -0.012, "Co1": 0.044, "Co2": 0.053, "Co3": 0.043}}}, "structure": {"cell": {"a": 3.005, "c": 15.066}, "sites": [["Ti", "2g", 0, 0, 0.203], ["Ti", "2g", 0, 0, 0.401], ["Nb", "1a", 0, 0, 0], ["Co", "1d", 0.5, 0.5, 0.5], ["Co", "2h", 0.5, 0.5, 0.1074], ["Co", "2h", 0.5, 0.5, 0.3026]], "relaxed_in": "r²SCAN", "starting_structure": "a calculated one from the Alexandria database"}, "ground_state": {"method": "r²SCAN", "program": "dft", "energy_above_hull_meV_per_atom": 3, "magnetic_order": "ferromagnetic"}, "notes_on_the_results": {"notes": ["Spin–orbit coupling is added to the collinear state by second variation. In r²SCAN the spin moments within atomic spheres are Ti1 −0.26, Ti2 −0.32, Nb 0.28, Co1 1.44, Co2 1.57, Co3 1.41 μB. The magnetic atoms are taken to be those of Co1, Co2 and Co3.", "The spins lie in the plane at right angles to c. Along c they cost 0.0079 meV per magnetic atom more, so K = −0.047 MJ/m³, to within about 0.009 from the k-points and how they are summed.", "In meV per magnetic atom, the energy along a less that along c is made of −0.0069 from spin–orbit coupling in second variation with smearing, +0.0000 from removing the smearing and −0.0011 from the dipolar fields between the atoms (without a sample's shape). Half the change in each element's spin–orbit energy is Ti +0.0013, Nb −0.0066, Co −0.0018. That splits what two elements cause together equally between them, and would add up to the first part if second order were exact.", "Orbital moments are means over a site's atoms, projected on orthogonalised (Löwdin) atomic orbitals, in second variation, and positive where parallel to the atom's spin.", "As a magnet it has no easy axis, and so no magnetic hardness.", "The dipolar part is summed over the spin density of the run without spin–orbit coupling. It leaves out each atom's field on itself, taking an atom to be all the points that lie nearest to it. With touching spheres as the atoms, it would be −0.0010 meV per magnetic atom, in place of −0.0011.", "In its projected form, r²SCAN sees the spin density only along the direction that is being tested, so a tilt of the spins away from that direction has no exchange field.", "The finest k-mesh has 2,304 points. The directions' energies are summed on it by tetrahedra, which have no smearing but converge more slowly with the k-mesh. The density, the spin and orbital moments and the elements' shares have a Gaussian smearing of 0.1 eV. The PAW data and the cutoff, of 561 eV, are the defaults of the DFT code."]}, "run_times": {"this_property": ["r²SCAN single point (10 atoms, 288 k-points, spin-polarised): 49 s on 4 vCPUs (Intel Xeon).", "NumPy and SciPy, dipolar sum over the spin density: 11 s on 4 vCPUs (Intel Xeon).", "r²SCAN single point with force-theorem magnetic anisotropy, continued from the converged state (10 atoms, 288 k-points, 2,304-point k-mesh for the non-self-consistent bands, spin-polarised): 7.2 min on 4 vCPUs (Intel Xeon).", "Together these used 33 vCPU-minutes."]}}